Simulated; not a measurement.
{"formula": "K2Pt(CN)4Cl2", "space_group": "P2_1/c", "property": "band gap under pressure", "method": {"name": "r²SCAN, from cells of slightly less and more volume with the shape and atoms relaxed, at 0 K", "program": "dft", "known_error": "In our tests of r²SCAN on nine mostly stiff crystals without moments, the gap's dE/d ln V was on average 1.0 eV from the measured one and its dE/dP 7 meV per GPa, though a soft crystal's error per GPa can be many times that."}, "notes": ["The slopes leave out spin–orbit coupling, which can change them.", "The remaining notes are on the crystal's structure and ground state.", "In our tests on compounds of Rh, Ir, Pd, Pt or Au with oxygen or a halogen, the gap in r²SCAN was typically 30 to 50% narrower than HSE06's, which may itself be too wide."], "caution": "Some of these results are doubtful; see the notes after them.", "values": {"gap_slope_with_pressure_meV_per_GPa": -65.5, "gap_slope_with_log_volume_eV": 0.85, "least_direct_gap_slope_with_log_volume_eV": 0.85, "hydrostatic_bulk_modulus_GPa": 12.9}, "structure": {"cell": {"a": 7.131, "b": 8.98, "c": 8.534, "beta": 106.37}, "sites": [["K", "4e", 0.4838, 0.2271, 0.3742], ["Pt", "2a", 0, 0, 0], ["C", "4e", 0.1945, 0.5517, 0.7127], ["C", "4e", 0.2057, 0.5399, 0.3864], ["N", "4e", 0.315, 0.5787, 0.832], ["N", "4e", 0.3317, 0.5614, 0.3283], ["Cl", "4e", 0.1087, 0.2493, 0.037]], "relaxed_in": "r²SCAN", "starting_structure": "a measured one from the Crystallography Open Database"}, "ground_state": {"method": "r²SCAN", "program": "dft", "energy_above_hull_meV_per_atom": 360, "band_gap_eV": 2.85, "band_gap_with_spin_orbit_eV": 2.85, "magnetic_order": "none"}, "notes_on_the_results": {"notes": ["With 2% less and more volume (steps of 0.02 in ln V), and the shape and atoms relaxed, the pressure changes by +0.28 and −0.23 GPa, which is a bulk modulus of 12.9 GPa. Each 1% of volume changes a by 0.01%, b by 0.61% and c by 0.42%, and the angles too.", "The r²SCAN gap changes by −17 meV when squeezed and by +17 meV when stretched, so dE/d ln V is 0.85 eV and dE/dP is −65.5 meV per GPa.", "The gap stays direct, so the least direct gap has nearly the same slope.", "A slope of under 1 eV in the volume is within the method's error, so even its sign is unsure."]}, "run_times": {"this_property": ["r²SCAN relaxation in a fixed cell, 9 runs (26 atoms, 72 k-points): from 16 s (3 steps) to 56 s (5 steps) on 16 vCPUs, summing to 5.1 min.", "r²SCAN single point with band energies, 3 runs (26 atoms, bands at 47 k-points): from 10 s (24 k-points) to 16 s (20 k-points) on 16 vCPUs, summing to 38 s.", "Together these used 91 vCPU-minutes."]}}